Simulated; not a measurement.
{"formula": "YbAl2Cl8", "space_group": "I4_1/acd", "property": "band gap", "method": {"name": "HSE06, without phonons or spin–orbit coupling, but for the values that name the coupling", "program": "dft", "known_error": "In our tests on two compounds of divalent ytterbium, HSE06's gap without spin–orbit coupling was 0.3 and 0.85 eV narrower than the measured one."}, "notes": ["The change that spin–orbit coupling makes to the gap is from HSE06 made self-consistent with it.", "HSE06's band edges weren't searched for again with the coupling, so its gap with that may really be narrower.", "HSE06 puts ytterbium's filled 4f levels too high, so a gap that starts from them is too narrow, and far too narrow with the coupling.", "The remaining notes are on the crystal's structure and ground state.", "A real form can lie above another if it is made at high pressure or temperature. DFT can also misrank two forms, as r²SCAN puts rutile above anatase, and hcp Co above bcc.", "r²SCAN binds trivalent Yb too weakly, by about 0.6 eV for each Yb atom beyond its usual error, and divalent YbCl₂ by 0.4, in our tests against measurement.", "r²SCAN puts ytterbium's filled 4f states too high, so the real gap may be much wider than r²SCAN's."], "caution": "The crystal's structure or ground state is in some doubt; see the notes after the results.", "structure": {"origin_choice": 2, "cell": {"a": 11.254, "c": 19.434}, "sites": [["Yb", "8a", 0, 0.25, 0.375], ["Al", "16e", 0.0243, 0, 0.25], ["Cl", "32g", 0.0873, 0.0281, 0.8385], ["Cl", "32g", 0.0906, 0.1231, 0.0055]], "relaxed_in": "r²SCAN+rVV10", "starting_structure": "a calculated one from the Materials Project"}, "values": {"band_gap_eV": 3.86, "gap_type": "direct", "valence_top_at": "Γ", "conduction_bottom_at": "Γ", "least_direct_gap_eV": 3.86, "band_gap_with_spin_orbit_eV": 3.21, "least_direct_gap_with_spin_orbit_eV": 3.21}, "ground_state": {"method": "r²SCAN+rVV10", "program": "dft", "energy_above_hull_meV_per_atom": 28, "band_gap_eV": 1.52, "band_gap_with_spin_orbit_eV": 0.95, "magnetic_order": "none"}, "notes_on_the_results": {"notes": ["The remaining notes are on the crystal's structure and ground state.", "Another structure of this formula, one built by analogy with a form of EuAl₂Cl₈, in space group P2/c, lies 9 meV per atom below the crystal.", "The ground state's band edges weren't searched for again with spin–orbit coupling, so its gap with that may be too wide."]}, "run_times": {"this_property": ["HSE06 single point with band energies (44 atoms, 9 k-points, bands at 4 k-points): 6.4 min on 32 vCPUs (AMD EPYC).", "HSE06 single point (44 atoms, 9 k-points): 2.8 min on 32 vCPUs (AMD EPYC).", "HSE06+SOC single point (44 atoms, 9 k-points): 53 min on 32 vCPUs (AMD EPYC).", "Together these used 33 vCPU-hours."]}}